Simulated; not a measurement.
{"formula": "Ba3Gd2P4S16", "space_group": "Pbcn", "property": "a calculation that gave no result", "of": "a lanthanide's 4f levels, the gap with them, and whether a valence holds", "method": {"name": "r²SCAN+U on the 4f shell, starting from the crystal as relaxed in r²SCAN", "program": "our DFT code", "settings": {"U": 5, "valence": 3}, "in_general": "The crystal is recalculated, unmoved, with U on the 4f electrons, their spins usually parallel, without spin–orbit coupling or multiplets. Gaps are mostly too narrow: at U = 5 eV, EuO gets 0.3 eV in its measured cell, against 0.9 measured (Steeneken, arXiv:1203.6771), and less if relaxed without U. Trivalent ions' 4f levels lie too low against anions' states (empty ones by 1.5–2.5 eV in four oxides), widening Ce³⁺'s gaps. Our DFT code or VASP gives the states and their weights on the 4f shell, and our own scripts steer the shell to its valence and read the levels from those weights."}, "notes": ["Its times may leave out other runs that it had begun."], "structure": {"cell": {"a": 19.313, "b": 10.374, "c": 12.767}, "sites": [["Ba", "4c", 0, 0.1173, 0.25], ["Ba", "8d", 0.2275, 0.2109, 0.608], ["Gd", "8d", 0.0737, 0.3718, 0.8876], ["P", "8d", 0.1033, 0.4959, 0.1399], ["P", "8d", 0.131, 0.0616, 0.9518], ["S", "8d", 0.0176, 0.3881, 0.1004], ["S", "8d", 0.0323, 0.118, 0.9146], ["S", "8d", 0.0694, 0.32, 0.6686], ["S", "8d", 0.1464, 0.0687, 0.1117], ["S", "8d", 0.1497, 0.1158, 0.3948], ["S", "8d", 0.1526, 0.434, 0.2684], ["S", "8d", 0.1682, 0.4938, 0.5152], ["S", "8d", 0.1922, 0.2058, 0.8872]], "relaxed_in": "r²SCAN", "starting_structure": "a measured one from the Crystallography Open Database"}, "notes_on_the_results": {"notes": ["The calculation needed more memory than a run is given here."]}, "run_times": {"this_calculation": ["Our DFT code, r²SCAN+U ground state, out of memory (100 atoms, 4 k-points, spin-polarised): 3.0 min on 32 vCPUs (AMD EPYC)."]}}